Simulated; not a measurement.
{"series": "Loss of SiH3 from M(SiH3)Cl as a radical, in the gas", "what_changes": "the central atom, M", "about": "These values are gathered from the members' own records, and the series may have further members that aren't given here. A pair of members is compared in the methods that have both. The methods disagree on it if two put it in opposite orders, each by more than any stated margin, and it's otherwise too close to tell if one is within that margin. Signs are counted likewise. A percentage is null where the mean size is within the margin. Agreement between methods doesn't show that they're right.", "quantities": [{"quantity": "the reaction's enthalpy at 298 K, in kJ/mol", "methods_and_checks": ["Single points, in Gaussian bases, on PBE0-D3(BJ) structures, with shared vibrational and spin–orbit terms. CCSD(T) is in a triple-zeta basis, with MP2's correction to quadruple zeta. A member may never have been made. The check that follows covers only the members that are marked as within it. On 36 measured main-group bond enthalpies (nearly all to H, halogens or alkyls, and none of them to Ga or In), ωB97M-V is off by a mean of 10 kJ/mol (3.1%), and passes the marks that were set beforehand."], "members": [{"member": "Mg(SiH3)Cl", "ωB97M-V": 256.3, "PBE0-D3(BJ)": 238.9, "r²SCAN-D4": 227.9, "ωB97M(2)": 238.6, "CCSD(T)": 248.4}, {"member": "Zn(SiH3)Cl", "note": "It's within the check.", "ωB97M-V": 304.6, "PBE0-D3(BJ)": 289.7, "r²SCAN-D4": 285.7, "ωB97M(2)": 302.5, "CCSD(T)": 305.9}, {"member": "Se(SiH3)Cl", "note": "It's within the check.", "ωB97M-V": 294.3, "PBE0-D3(BJ)": 288.1, "r²SCAN-D4": 279.6, "ωB97M(2)": 299.4, "CCSD(T)": 294.7}, {"member": "Te(SiH3)Cl", "note": "It's within the check. TeCl has a degenerate ground state, whose spin–orbit lowering (about 22 kJ/mol to first order) is treated only roughly, and may be missed in part or wholly. Every method shares that error.", "ωB97M-V": 245.1, "PBE0-D3(BJ)": 243.4, "r²SCAN-D4": 232.1, "ωB97M(2)": 251.0, "CCSD(T)": 246.0}], "agreement": {"margin": 4.0, "all methods": {"on_each_member's_sign": {"agree": 4, "disagree": 0}, "on_each_pair's_order": {"agree": 4, "disagree": 1, "too_close_to_tell": 1}}, "PBE0-D3(BJ) against ωB97M-V": {"on_each_member's_sign": {"agree": 4, "disagree": 0}, "on_each_pair's_order": {"agree": 4, "disagree": 1, "too_close_to_tell": 1}, "mean_difference": -10.1, "mean_absolute_difference_as_percent_of_the_mean_size": 3.7, "mean_absolute_difference_in_changes_between_members_as_percent_of_their_mean_size": 25.8}, "r²SCAN-D4 against ωB97M-V": {"on_each_member's_sign": {"agree": 4, "disagree": 0}, "on_each_pair's_order": {"agree": 5, "disagree": 1}, "mean_difference": -18.8, "mean_absolute_difference_as_percent_of_the_mean_size": 6.8, "mean_absolute_difference_in_changes_between_members_as_percent_of_their_mean_size": 23.3}, "ωB97M(2) against ωB97M-V": {"on_each_member's_sign": {"agree": 4, "disagree": 0}, "on_each_pair's_order": {"agree": 4, "disagree": 1, "too_close_to_tell": 1}, "mean_difference": -2.2, "mean_absolute_difference_as_percent_of_the_mean_size": 2.8, "mean_absolute_difference_in_changes_between_members_as_percent_of_their_mean_size": 36.0}, "CCSD(T) against ωB97M-V": {"on_each_member's_sign": {"agree": 4, "disagree": 0}, "on_each_pair's_order": {"agree": 5, "disagree": 0, "too_close_to_tell": 1}, "mean_difference": -1.33, "mean_absolute_difference_as_percent_of_the_mean_size": 1.0, "mean_absolute_difference_in_changes_between_members_as_percent_of_their_mean_size": 13.0}}}, {"quantity": "the length of the bond that breaks, in Å", "methods_and_checks": ["Relaxed in PBE0-D3(BJ), in the DFT code. On 33 measured gas-phase bond lengths, PBE0-D3(BJ) is off by a mean of 0.009 Å (0.5%), and passes the marks that were set beforehand."], "members": [{"member": "Mg(SiH3)Cl", "PBE0-D3(BJ)": 2.554}, {"member": "Zn(SiH3)Cl", "PBE0-D3(BJ)": 2.327}, {"member": "Se(SiH3)Cl", "PBE0-D3(BJ)": 2.283}, {"member": "Te(SiH3)Cl", "PBE0-D3(BJ)": 2.498}]}]}